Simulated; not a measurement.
{"formula": "MgCdZn2Se4", "space_group": "I-42m", "property": "point defect", "of": {"defect": "Tm on Cd's site"}, "method": {"name": "HSE06 supercell at one k-point, with the atoms held where r²SCAN+rVV10 left them after a search in PBEsol, and corrected for its size, with the 4f electrons of Tm held in the core, as many as Tm³⁺ has", "program": "VASP 6.6.1, with our DFT code for the band gap and the permittivities, and pydefect 0.10.1 for the correction", "known_error": "This sort of defect wasn't checked systematically, but donors' levels deeper than 0.1 eV were 0.3 eV from measured ones on average, and anion vacancies' 0.5 eV; any level at which the 4f shell of Tm gains or loses an electron is missing, and so is any charge that needs one."}, "notes": ["Charges from +1 to −1 were calculated, in a supercell of 48 atoms whose images lie 10.9 Å apart. There, at one mean-value k-point, away from Γ, VASP relaxed twelve defect structures with PBEsol, and then, with r²SCAN+rVV10, the best at each charge that the defect held. A relaxation stops, often at its first step in the second functional, once it is predicted to gain under 4 meV more in the first or 8 meV in the second, and that gain is counted. One that runs out of steps may have up to 50 meV left. The size correction (after Kumagai and Oba) uses a static permittivity of 8.7 to 8.8 by axis.", "The 4f electrons of Tm are held in the core, so any band edge, level or trapping that they would bring is left out.", "Only the nearest neighbours are listed, so longer bonds may be left out.", "The remaining notes are on the crystal's structure and ground state.", "The gap in r²SCAN+rVV10 is typically 20 to 30% too narrow, by our tests."], "caution": "Some of these results are doubtful; see the notes after them.", "structure": {"cell": {"a": 5.795, "c": 11.774}, "sites": [["Mg", "2a", 0, 0, 0], ["Cd", "2b", 0, 0, 0.5], ["Zn", "4d", 0, 0.5, 0.25], ["Se", "8i", 0.2438, 0.2438, 0.1343]], "relaxed_in": "r²SCAN+rVV10", "starting_structure": "a calculated one from the Alexandria database"}, "values": {"host_band_gap_eV": 2.43, "stable_charges": [1, 0], "transition_levels": [{"charges": "+1/0", "above_valence_band_eV": 2.4, "below_conduction_band_eV": 0.03, "kind": "shallow donor"}]}, "ground_state": {"method": "r²SCAN+rVV10", "program": "our DFT code", "energy_above_hull_meV_per_atom": 22, "magnetic_order": "none"}, "notes_on_the_results": {"notes": ["VASP then ran HSE06 on two of the defect's structures and on the perfect cell, with the atoms held. Those are the states that were stable in r²SCAN or might become so, and the hybrid hasn't tested any other charge. The valence-band top is the perfect cell's highest level, moved by r²SCAN's step from its k-point to the true top, and the gap of 2.4 eV is HSE06's by our DFT code.", "As the Fermi level rises through the gap, the defect's charge goes from +1 to 0. (+1/0) is shallow: no deeper state of its electron was found, and a hydrogen-like model with a calculated band mass of 0.16 free-electron masses binds it by roughly 0.028 eV. No negative state was found to be stable in the gap.", "Counting from the valence-band top, the study from r²SCAN+rVV10's energies, in the same gap, has (+1/0) shallow, about 0.028 eV from the conduction-band bottom by a hydrogen-like model.", "At a charge of +1, it has 4 Se at 2.68 Å, where Cd had 4 Se at 2.63 Å.", "A shallow level's depth isn't the hybrid's own, since the model takes its mass and permittivity from the study in r²SCAN. HSE06 often makes so wide a gap too narrow, by a few tenths of an eV or, in the widest, by over 2 eV, so levels may lie further from one edge or both than is given, and one just inside the true gap may be missed."]}, "run_times": {"this_property": ["Our DFT code, r²SCAN single point, 2 runs (8 atoms): 9 s (75 k-points) and 13 s (200 k-points) on 4 vCPUs (AMD EPYC).", "Our DFT code, r²SCAN single point with band energies, 2 runs (8 atoms, 75 k-points): 9 s (bands at 3 k-points) and 21 s (bands at 49 k-points) on 4 vCPUs (AMD EPYC).", "Our DFT code, HSE06 single point with band energies (8 atoms, 75 k-points, bands at 1 k-point): 51 s on 16 vCPUs (AMD EPYC).", "Our DFT code, r²SCAN single point with band energies (8 atoms, 5×5×5 k-mesh, bands at 4 k-points): 11 s on 4 vCPUs (AMD EPYC).", "Our DFT code, r²SCAN DFPT Γ-point phonons, permittivity and Born charges with their ground state (8 atoms, 75 k-points, 6×6×6 k-mesh for the density and further k-points of its own for the field's response): 40 s on 16 vCPUs (AMD EPYC).", "pydefect, finite-size charge corrections, 12 runs: 2 to 4 s each on 4 vCPUs (AMD EPYC), summing to 31 s.", "Its runs, timed or not, include those on the perfect crystal, and the semilocal search for the defect's structures."]}}